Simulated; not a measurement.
{"formula": "FeCo6Pt12", "space_group": "R-3", "property": "orbital make-up of the electronic states", "method": {"name": "r²SCAN, with Löwdin's projections of the states", "program": "our DFT code", "known_error": "In our tests on 61 crystals, our DFT code and VASP agreed within 0.05 eV on a centre and 1 point on a share nine times in ten, but another choice of orbitals often changes a share by 10 to 60% of itself, and typically moves a centre by 0.1 eV, or by 0.3 for an early metal's d and 0.7 for a metal's p."}, "notes": ["Our DFT code projects the states on free atoms' orbitals, made orthogonal by Löwdin's method, and our own script averages over energy, so counts and shares are approximate.", "A shell's centre is the mean energy of the middle 80% of its filled states, over all its element's atoms, and its marks are the means around their 10% and 90% points. Its count includes its share of the bonds, so a formally empty shell has one too.", "Energies are from the Fermi level, and states are counted down to −12 eV. A shell may have gaps between its marks, so its centre is a mean and needn't be a level. Weight in a distant band can pull a mark far out, and the centre too.", "Densities of states are of both spins, and are converged to about 5%, except beside narrow peaks and in dips. Those at the Fermi level are averaged over about 0.1 eV, so beside a steep edge they take in its tail.", "The rest of the states lies in shells that aren't named, such as most elements' outer s, or in no orbital, as between the atoms. Most metals' empty p shells aren't projected on, so their neighbours' counts and shares take in part of that weight.", "These states are calculated without spin–orbit coupling, which would split Pt 5d.", "The remaining notes are on the crystal's structure and ground state.", "r²SCAN puts the magnetic metals Cr, Fe and Co too low in energy beside many of their compounds, so one that has been made can seem unstable, most of all where that element is among its competing phases.", "r²SCAN can give a metal moments that are too large, or that the real one lacks, and can choose the wrong order."], "structure": {"cell": {"a": 11.804, "c": 6.63}, "sites": [["Fe", "3a", 0, 0, 0], ["Co", "18f", 0.0354, 0.2864, 0.3302], ["Pt", "18f", 0.0125, 0.1402, 0.6656], ["Pt", "18f", 0.0669, 0.5566, 0.6724]], "relaxed_in": "r²SCAN", "starting_structure": "a calculated one from the Alexandria database"}, "values": {"filled_shells": {"Fe 3d": {"electrons_per_atom": 6.4, "centre_eV": -3.78, "lower_mark_eV": -6.0, "upper_mark_eV": -1.1}, "Co 3d": {"electrons_per_atom": 7.6, "centre_eV": -2.77, "lower_mark_eV": -5.1, "upper_mark_eV": -0.7}, "Pt 5d": {"electrons_per_atom": 9.0, "centre_eV": -3.64, "lower_mark_eV": -6.2, "upper_mark_eV": -1.0}}, "states_at_the_fermi_level_per_eV_per_atom": 0.79, "mean_states_per_eV_per_atom_in_ranges_from_the_fermi_level": {"−1.5 to 0 eV": 1.17, "−0.3 to 0 eV": 0.79, "0 to 0.3 eV": 0.67, "0 to 1.5 eV": 0.85}, "shares_at_the_fermi_level_percent": {"Pt 5d": 46, "Co 3d": 39, "Fe 3d": 3, "the rest": 12}, "states_at_the_fermi_level_per_eV_per_atom_of_its_element": {"Fe 3d": 0.48, "Co 3d": 0.97, "Pt 5d": 0.58}}, "ground_state": {"method": "r²SCAN", "program": "our DFT code", "energy_above_hull_meV_per_atom": 43, "magnetic_order": "ferromagnetic"}, "notes_on_the_results": {"notes": ["Within 1.5 eV of the Fermi level the density of states, per eV and atom and averaged over about 0.1 eV, is highest (1.63) at the lower end of that range. Within 1.5 eV of the Fermi level it is lowest (0.48) at the upper end of that range."]}, "run_times": {"this_property": ["Our DFT code, r²SCAN single point with density of states (19 atoms, 7×7×7 k-mesh, 12×12×12 k-mesh for the density of states, spin-polarised): 6.6 min on 16 vCPUs (Intel Xeon)."]}}